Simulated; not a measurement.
{"formula": "Ba4NiSbO8", "space_group": "Cmmm", "property": "electronic permittivity and Born charges", "method": {"name": "HSE06 perturbation theory, with the ions held, on the structure from r²SCAN+U (U = 2.4 eV on Ni), in its magnetic order and averaged over that order's domains", "program": "dft", "known_error": "In our tests of HSE06 on 15 magnetic insulators, beside four in which it gave no value or didn't finish, the electronic permittivity was typically 6% from the measured one, and no crystal's mean error was much over 10%, except in two compounds of Eu, whose values were 20 and 51% too high."}, "notes": ["The indices and the reflectance, at normal incidence, hold well below the gap and above the vibrations, and the polarisability is by Clausius and Mossotti's relation. A single permittivity is a mean over directions, and the single index and the reflectance follow from the mean electronic permittivity. The principal indices are listed lowest first, and the birefringence is their spread.", "Tensors have x along a and y in the plane of a and b, and a Born tensor is that of the atom at its site's listed position, with a row for each direction of the field. An element's sites are numbered in the structure's order.", "The structure's stability wasn't tested in HSE06.", "The values leave out spin–orbit coupling.", "The remaining notes are on the crystal's structure and ground state.", "In our tests on oxides, the gap in r²SCAN with a U missed measured ones by 0.5 eV on average, and was about as often too wide as too narrow.", "r²SCAN+U can choose the wrong magnetic order, or give one to a crystal that really has none."], "caution": "Some of these results are doubtful; see the notes after them.", "structure": {"cell": {"a": 5.776, "b": 13.111, "c": 5.766}, "sites": [["Ba", "4i", 0, 0.3547, 0], ["Ba", "4j", 0, 0.1424, 0.5], ["Ni", "2a", 0, 0, 0], ["Sb", "2c", 0.5, 0, 0.5], ["O", "4i", 0, 0.1487, 0], ["O", "4j", 0, 0.3473, 0.5], ["O", "8o", 0.2557, 0, 0.2549]], "relaxed_in": "r²SCAN+U (U = 2.4 eV on Ni)", "starting_structure": "a calculated one, made by putting other elements into a structure from the Materials Project or the Crystallography Open Database and relaxing it with the learned potential PET-OMat"}, "values": {"electronic_permittivity": 4.62, "refractive_index": 2.15, "principal_refractive_indices": [2.058, 2.058, 2.324], "birefringence": 0.265, "reflectance_below_the_gap": 0.133, "electronic_polarisability_Å3_per_formula_unit": 28.5, "electronic_permittivity_tensor": [[4.24, 0, 0], [0, 5.4, 0], [0, 0, 4.24]], "born_charges_e": [{"site": "Ba1", "mean": 2.85, "tensor": [[2.67, 0, 0], [0, 3.24, 0], [0, 0, 2.65]]}, {"site": "Ba2", "mean": 2.68, "tensor": [[2.64, 0, 0], [0, 2.72, 0], [0, 0, 2.67]]}, {"site": "Ni", "mean": 2.4, "tensor": [[2.88, 0, 0], [0, 1.44, 0], [0, 0, 2.89]]}, {"site": "Sb", "mean": 5.11, "tensor": [[5.55, 0, 0], [0, 4.27, 0], [0, 0, 5.53]]}, {"site": "O1", "mean": -2.32, "tensor": [[-1.81, 0, 0], [0, -3.34, 0], [0, 0, -1.81]]}, {"site": "O2", "mean": -2.35, "tensor": [[-2.13, 0, 0], [0, -2.8, 0], [0, 0, -2.14]]}, {"site": "O3", "mean": -2.31, "tensor": [[-2.79, 0, -0.7], [0, -1.34, 0], [-0.7, 0, -2.79]]}]}, "ground_state": {"method": "r²SCAN+U", "program": "dft", "energy_above_hull_meV_per_atom": 0, "magnetic_order": "antiferromagnetic"}, "notes_on_the_results": {"notes": ["Where the gap without exact exchange is narrow or closed, as it is here, HSE06's electronic permittivity can be far off."]}, "run_times": {"this_property": ["HSE06 single point (28 atoms, 18 k-points, spin-polarised): 8.3 min on 16 vCPUs (AMD EPYC).", "HSE06 DFPT permittivity and Born charges with their ground state (28 atoms, 18 k-points, further k-points of its own for the field's response, spin-polarised): 10 min on 32 vCPUs (AMD EPYC).", "Together these used 7.7 vCPU-hours."]}}